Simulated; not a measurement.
{"formula": "Ba2MnPd4As3", "space_group": "P-4m2", "property": "orbital make-up of the electronic states", "method": {"name": "r²SCAN, with Löwdin's projections of the states", "program": "our DFT code", "known_error": "In our tests on 61 crystals, our DFT code and VASP agreed within 0.05 eV on a centre and 1 point on a share nine times in ten, but another choice of orbitals often changes a share by 10 to 60% of itself, and typically moves a centre by 0.1 eV, or by 0.3 for an early metal's d and 0.7 for a metal's p."}, "notes": ["Our DFT code projects the states on free atoms' orbitals, made orthogonal by Löwdin's method, and our own script averages over energy, so counts and shares are approximate.", "A shell's centre is the mean energy of the middle 80% of its filled states, over all its element's atoms, and its marks are the means around their 10% and 90% points. Its count includes its share of the bonds, so a formally empty shell has one too.", "Energies are from the Fermi level, and states are counted down to −12 eV, or −17 for Ba 5p, As 4s and As 4p. A shell may have gaps between its marks, so its centre is a mean and needn't be a level. Weight in a distant band can pull a mark far out, and the centre too.", "Densities of states are of both spins, and are converged to about 5%, except beside narrow peaks and in dips. Those at the Fermi level are averaged over about 0.1 eV, so beside a steep edge they take in its tail.", "The rest of the states lies in shells that aren't named, such as most elements' outer s, or in no orbital, as between the atoms. Most metals' empty p shells aren't projected on, so their neighbours' counts and shares take in part of that weight.", "The empty d shell of Ba is projected on for the shares, and not for the counts.", "The d shell of Ba is wide enough to take in part of the neighbours' states, so its weight at the Fermi level can be too high.", "These states are calculated without spin–orbit coupling, which would split Ba 5p.", "The remaining notes are on the crystal's structure and ground state.", "r²SCAN can give a metal moments that are too large, or that the real one lacks, and can choose the wrong order."], "values": {"filled_shells": {"Ba 5p": {"electrons_per_atom": 6.0, "centre_eV": -13.34, "lower_mark_eV": -13.6, "upper_mark_eV": -11.9}, "Mn 3d": {"electrons_per_atom": 5.4, "centre_eV": -3.7, "lower_mark_eV": -4.8, "upper_mark_eV": -2.1}, "Pd 4d": {"electrons_per_atom": 9.4, "centre_eV": -3.25, "lower_mark_eV": -4.7, "upper_mark_eV": -1.6}, "As 4s": {"electrons_per_atom": 1.7, "centre_eV": -11.18, "lower_mark_eV": -12.3, "upper_mark_eV": -6.4}, "As 4p": {"electrons_per_atom": 4.0, "centre_eV": -3.3, "lower_mark_eV": -5.3, "upper_mark_eV": -0.6}}, "states_at_the_fermi_level_per_eV_per_atom": 0.5, "mean_states_per_eV_per_atom_in_ranges_from_the_fermi_level": {"−1.5 to 0 eV": 0.56, "−0.3 to 0 eV": 0.5, "0 to 0.3 eV": 0.48, "0 to 1.5 eV": 0.45}, "shares_at_the_fermi_level_percent": {"As 4p": 37, "Pd 4d": 32, "Ba 5d": 17, "Mn 3d": 3, "As 4s": 2, "the rest": 9}, "states_at_the_fermi_level_per_eV_per_atom_of_its_element": {"Ba 5d": 0.43, "Mn 3d": 0.17, "Pd 4d": 0.4, "As 4s": 0.032, "As 4p": 0.61}}, "structure": {"cell": {"a": 4.492, "c": 10.441}, "sites": [["Ba", "2g", 0, 0.5, 0.2552], ["Mn", "1a", 0, 0, 0], ["Pd", "1c", 0.5, 0.5, 0.5], ["Pd", "1d", 0, 0, 0.5], ["Pd", "2g", 0, 0.5, 0.8763], ["As", "1b", 0.5, 0.5, 0], ["As", "2g", 0, 0.5, 0.6241]], "relaxed_in": "r²SCAN", "starting_structure": "a calculated one from the Alexandria database"}, "ground_state": {"method": "r²SCAN", "program": "our DFT code", "energy_above_hull_meV_per_atom": 92, "magnetic_order": "antiferromagnetic"}, "notes_on_the_results": {"notes": ["Within 1.5 eV of the Fermi level the density of states, per eV and atom and averaged over about 0.1 eV, is highest (0.91) at −0.85 eV. It stays above half of that from −1.18 to +0.23 eV. Within 1.5 eV of the Fermi level it is lowest (0.36) at +0.40 eV."]}, "run_times": {"this_property": ["Our DFT code, r²SCAN single point with density of states, 2 runs (20 atoms, 6×6×6 k-mesh, 11×11×11 k-mesh for the density of states, spin-polarised): 4.1 to 4.2 min each on 16 vCPUs (Intel Xeon).", "Of these, the runs added for the analysis of the shells (methods run: r²SCAN) used 67 vCPU-minutes.", "Of these, the runs added for the analysis of the Fermi level (methods run: r²SCAN) used 65 vCPU-minutes.", "A calculation may also rest on runs that weren't added for it."]}}